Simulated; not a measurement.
{"formula": "SnGeTe2", "space_group": "Pm", "property": "refractive index and optical absorption", "method": {"name": "r²SCAN+rVV10 by independent particles, moved to HSE06's gap, without excitons, local fields, phonons or spin–orbit coupling", "program": "dft"}, "notes": ["If p, d or f levels of Te form a band edge, spin–orbit coupling mixes them, which can brighten a weak or forbidden transition, though not one that parity forbids, and can shrink the spread between polarisations.", "Coordinates of k are in the reciprocal axes of the conventional cell.", "The remaining notes are on the crystal's structure and ground state.", "With spin–orbit coupling a gap in r²SCAN+rVV10 is usually too narrow, so it needn't be nearer the real one than the gap without."], "caution": "Some of these results are doubtful; see the notes after them.", "values": {"refractive_index_at_589_nm": null, "onset_of_direct_absorption_at_1_per_μm_eV": null}, "structure": {"cell": {"a": 4.478, "b": 4.32, "c": 6.234, "beta": 92.43}, "sites": [["Sn", "1a", 0, 0, 0], ["Ge", "1b", 0.4589, 0.5, 0.5198], ["Te", "1a", 0.0429, 0, 0.4858], ["Te", "1b", 0.5253, 0.5, 0.9706]], "relaxed_in": "r²SCAN+rVV10", "starting_structure": "an ordered model of a disordered alloy, made by putting other elements into a structure from the Materials Project or the Crystallography Open Database and relaxing it with the learned potential PET-OMat"}, "ground_state": {"method": "r²SCAN+rVV10", "program": "dft", "energy_above_hull_meV_per_atom": 34, "magnetic_order": "none"}, "notes_on_the_results": {"notes": ["The unshifted direct gap is under 0.15 eV. The dipoles grow as one over that gap, and a shift doesn't shrink them, so the absorption near the edge can be far too high. So none of the figures in these notes is given as a value.", "Optical spectrum by independent particles, in the DFT code with r²SCAN+rVV10, without excitons, local fields, phonons or spin–orbit coupling. Every transition is moved up by 0.11 eV, which makes the least direct gap 0.25 eV, as in HSE06. That is also its band gap.", "The transition across r²SCAN+rVV10's least direct gap, at the zone-boundary point k = (0, 0.5, 0.5), is weak: its Kane energy 2|p|²/m is 0.32 eV, as a mean over polarisations. The first one at that point whose mean Kane energy is 1 eV or more lies 0.26 eV higher.", "Averaged over polarisations, absorption reaches 1 per μm (10⁴ cm⁻¹) at 0.53 eV, which is 0.28 eV above the band gap of 0.25 eV, and 10 per μm at 1.00 eV. At 589 nm (2.10 eV) it is 109 per μm.", "Some polarisation reaches 1 per μm at 0.49 eV, and at 0.67 eV all of them do, a spread of 0.19 eV. The first polarisation lies along a and the last nearly perpendicular to the ab plane, 82° apart.", "Up to 7 eV, the mean ε₂ has peaks of 52 at 1.9 eV and 5.6 at 5.9 eV.", "With the ions held, the mean permittivity is 35.21 in the static limit, for a long-wave index of 5.93 and a birefringence of 0.393. At 589 nm the mean refractive index is 5.01 (4.79 along b, 4.80 at 34° from c and 5.45 at 32° from a), with a birefringence of 0.655. That photon's energy lies above the direct gap, so the index there is the real part of a complex one, and can change fast with the wavelength. The mean index doesn't rise from 656 nm to 486, where it is 5.85 and 3.10, so it has no Abbe number.", "Sunlight (AM1.5G) offers 69.0 mA/cm² above the band gap of 0.25 eV, of which a film 500 nm thick on a mirror, with no reflection at its front, absorbs 65.2. With only the radiative loss of a perfect absorber with that gap, the film's efficiency would be 2.8%.", "The remaining notes are on the crystal's structure and ground state.", "In r²SCAN+rVV10, a gap as narrow as this crystal's is often half the real one, or less."], "on_the_method": {"known_error": "Our tests don't cover a spectrum that fails its checks."}}, "run_times": {"this_property": ["HSE06 single point with band energies, 3 runs (4 atoms, 144 k-points, bands at 5 k-points): 19 to 25 s each on 16 vCPUs (AMD EPYC), summing to 64 s.", "r²SCAN+rVV10 single point with independent-particle optics, 2 runs (4 atoms, 280 k-points): 14 s (1 k-point for the optics, 6 empty bands) and 12 min (22 empty bands) on 4 vCPUs (AMD EPYC).", "Together these used 66 vCPU-minutes."]}}